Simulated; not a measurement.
{"defect": "N in place of Si", "passivant": "H", "place": "7.3 Å into the Si from interface 1, Si(001) under Si₄O₅N₂", "stack": "Si₄O₅N₂ on Si(001)", "series": ["H beside N on the Si site of Si in a stack of Si₄O₅N₂ on Si(001), by its depth at interface 1, Si(001) under Si₄O₅N₂"], "model": "The clean cell has 236 atoms and is 11.5 × 11.5 Å in the plane. It repeats 18 Å of Si and 11 Å of amorphous Si₄O₅N₂, with no vacuum. In the plane the Si has r²SCAN's lattice constant (a = 5.444 Å). The film is one small, fully bonded network of about 2.4 g/cm³, which stands in for the glass. The channel's atoms with one, two and three bonds to O or N number 4, 4 and 1 at interface 1, and 4, 5 and 3 at interface 2. The cell is one of 48 networks that were annealed by switching bonds under a model of springs, with six H atoms on chosen sorts of site. The learned potential PET-MAD relaxed the lowest, and r²SCAN chose among eight for a low energy, a clean gap, a small field in the channel and a usual density. The cell was aged until 47 anneals and pushes with PET-MAD proposed nothing that r²SCAN put 0.01 eV lower. r²SCAN then relaxed its atoms and its period. A real interface has many local structures, and this is only one.", "method": "Plane-wave PAW DFT in our DFT code, with waves that fade out about a cutoff of 510 eV and end at 561, the one k-point (¼, ¼, ¼) and 0.01 eV of Gaussian smearing. The meta-GGA r²SCAN and the screened hybrid HSE06 each relaxed all the atoms, at a fixed lattice. The learned potential PET-MAD, which knows no charge, relaxed 46 starts of the bare defect and 78 with the passivant, and proposed their forms. Rough neutral single points, and then the relaxed states' orbitals, suggested which charges could be stable with the Fermi level between about -0.2 and 1.4 eV on HSE06's scale below. No charge past ±4 was tried, nor past ±2 in a cell that differs from the clean one only by an O atom or an added H. r²SCAN relaxed the likeliest forms, and any that were built by rule, with the charge +1, 0 or −1 when bare and +2, +1, 0, −1 or −2 with the passivant. In each charge that the bare defect or the passivated one held, it also relaxed any new form among the lowest two that another learned potential found from those forms and 32 or more distortions. For the bare and the passivated defect that search had two rounds, whose starts and forms are counted together, repeats included. The second had more and other distortions, and handed up to twice as many forms to r²SCAN. HSE06 relaxed the lowest of them, and further starts. Each charge's lowest state was then solved again with a free spin and a search for lower electronic states. A charge counts only if it stays at the defect, and its periodic images are removed by this study's own solution of Komsa and Pasquarello's model for layered dielectrics. The single points are only of the charges that HSE06 holds. So small a cell can't show a shallow level. A layer's band edges are calculated apart, in the same functional on a k-mesh, and lined up by the potential at its inner atoms. They are the bulk material's, and lack a thin layer's confinement, though a monolayer's are those of the lone sheet. A crystal's have r²SCAN's shift from spin–orbit coupling, which nothing else has, and a glass's lie in the tails of its bands. No energy has vibrations or temperature.", "known_errors": "Against 10 measured activation energies of H₂'s reaction with dangling bonds and of the H's loss, with zero-point terms, HSE06 was 0.35 eV off on average (16% of their size). That missed our marks, but beat predicting no change between like cases. The others' mean misses were: HISS 0.36 eV (17%), r²SCAN 0.39 eV (18%). At the Si and Ge of a channel, its barriers counted from H₂ in the gas were on average 0.33 eV too low (21%), and its energies to free an H atom 0.48 eV too high (18%). Some of the measured barriers count from H₂ dissolved in the oxide, which could move that first error by 0.1 eV (6%) either way. Those are all in Si, SiGe, SiC or SiO₂, and no other material's, passivant's or step's energy was checked. r²SCAN's anharmonic X–H stretches were on average 2.6% from 12 measured ones, some of them on free surfaces. That failed our check, as it did no better between like cases than predicting no change. Against 10 measured levels of dangling bonds at Si and SiC under SiO₂, HSE06 was 0.58 eV off on average (28% of the gap). That failed our check, as it did no better between like cases than predicting no change. On Si its +1/0 levels were on average 0.31 eV too low (28%), and its 0/−1 levels 0.13 eV too high (12%). On SiC those of a C adatom over a second-layer C, which may not be the measured centre, were 2.01 eV too high (62%). Against 46 measured levels of main-group defects in bulk crystals, placed in the middle of such stacks' channels, HSE06 gave a value for 43, and was 0.13 eV off on average (7% of the gap). That missed our marks, but beat predicting no change between like cases. Against 24 measured levels of transition metals placed likewise, HSE06 was 0.18 eV off on average (13% of the gap). That passed our check. Against 9 measured levels in insulators, which are less surely assigned, HSE06 gave a value for 7, and was 0.54 eV off on average (8% of the insulator's calculated gap), mostly too low. That missed our marks, but beat predicting no change between like cases. Against 36 measured valence offsets at insulators, HSE06 was 0.73 eV off on average (36% of their size), mostly too low. That missed our marks, but beat predicting no change between like cases. HSE06's isotropic hyperfine couplings were a median of 22% from 9 measured ones. That missed our marks, but beat predicting no change between like cases. A 4×4 k-mesh moved r²SCAN's formation energies of seven defects by up to 0.03 eV (about 1%) in a stack on Si that is 12 Å wide, and a Si vacancy's by 0.18 eV (about 5%) in one of 11 Å. The search for forms had one round unless the method says two, and it can miss a lower one, above all in a glass. After one round, a harder search put some charge over 0.1 eV lower in r²SCAN in 18 of 70 random defects, by 0.55 eV on average (19% of those formation energies) and up to 1.3. After two, a third round did so in 8 of 50 others, by 0.47 eV on average (23% of those formation energies) and up to 1.0. A state with fewer than two unpaired electrons had our DFT code's light search for lower electronic states, and its standard one lowered none of 180 such states. In 139 defects, VASP's r²SCAN levels on the same structures differed by 0.02 eV on average (0.8% of the first layer's HSE06 gap). In 73 cases drawn at random, a wider search from another seed found a passivated form over 0.1 eV lower in r²SCAN for 21, by up to 3.44 eV (74% of its binding energy). In 69 cases, VASP's r²SCAN binding energy on the same structures differed by 0.03 eV on average (0.5%).", "notes": ["In HSE06's charge 0 the passivant isn't bonded to N237, as it is in the rest. A level between the two sorts moves the passivant, which may have a barrier.", "The lone interstitial: In HSE06's charge +1 it brings the new bonds Si75–H237 and Si84–H237. In HSE06's charge −1 it brings the new bond Si75–H237.", "With the passivant: At a level outside the gap of Si, one of the two charges would in time give its carrier to those bands. It stays at the defect here, since this thin cell's gap is wider or its own atoms hold it.", "The interstitial H that some binding energies count from isn't at the named place in every charge. In HSE06 its charge −1 lies 7.4 Å into the Si."], "conventions": "Edges, levels and orbitals count from each functional's own valence edge of Si, where that layer comes nearest to the bare defect, though a lone interstitial inside that layer counts from the edge at its own place. A built-in field makes that edge vary with depth, which moves any energy that changes the charge. A binding energy is what it takes to remove the passivant, and a reaction energy is negative where passivation gives energy off. An energy at an edge or at mid-gap has the Fermi level there in Si, and each defect in its lowest held charge. Atoms keep their numbers in the clean stack, added ones follow those, and z runs across the layers. Each near atom is at its periodic image nearest the defect, so a bond may cross the cell's edge. An IAO charge is an atom's charge in our DFT code's intrinsic atomic orbitals.", "band_edges_eV": {"HSE06": {"Si": {"valence": 0.0, "conduction": 1.13}, "amorphous Si₄O₅N₂": {"valence": -2.52, "conduction": 3.49}}, "HISS": {"Si": {"valence": 0.0, "conduction": 1.41}, "amorphous Si₄O₅N₂": {"valence": -2.84, "conduction": 4.02}}, "TASK": {"Si": {"valence": 0.0, "conduction": 1.0}, "amorphous Si₄O₅N₂": {"valence": -2.4, "conduction": 4.22}}, "r²SCAN": {"Si": {"valence": 0.0, "conduction": 0.76}, "amorphous Si₄O₅N₂": {"valence": -2.12, "conduction": 2.92}}, "G₀W₀ from HSE06, in the bulk crystal, on HSE06's scale, with no like correction to the defect's levels": {"known_error": "G₀W₀'s edges aren't shown to be better than the hybrids'. It has no vertex terms or vibrations, its gap of Si is 1.41 eV, or 26% over the 1.12 measured at room temperature, and a start from r²SCAN made seven crystals' gaps 6 to 15% narrower.", "Si": {"valence": -0.55, "conduction": 0.86}}}, "binding_energy_eV": {"against a free H atom": {"with both in charge +1": {"HSE06": 2.44, "HISS": 2.59, "r²SCAN": 2.5}, "with both in charge 0": {"HSE06": 2.88, "HISS": 2.94, "r²SCAN": 2.89}, "at the valence edge": {"HSE06": 2.67, "HISS": 2.69, "r²SCAN": 2.89}, "at mid-gap": {"HSE06": 2.88, "HISS": 2.94, "r²SCAN": 2.89}, "at the conduction edge": {"HSE06": 2.66, "HISS": 2.76, "r²SCAN": 2.8}}, "against interstitial H, as found at one place 5.5 Å into the Si": {"at the valence edge, where HSE06 gives that the charge +1": {"HSE06": 1.11, "r²SCAN": 1.47}, "at mid-gap, where HSE06 gives that the charge +1": {"HSE06": 1.89, "r²SCAN": 1.85}, "at the conduction edge, where HSE06 gives that the charge −1": {"HSE06": 1.64, "r²SCAN": 1.83}}}, "reaction_energy_at_mid-gap_eV": {"exchanging atoms with H₂ molecules": {"HSE06": -0.62, "HISS": -0.68, "r²SCAN": -0.56}}, "effect on the gap of Si": {"bare, it has a deep level in the gap; with the passivant, it is neutral across the gap": ["HSE06", "HISS", "TASK", "r²SCAN"]}, "lowest_held_charges_as_the_Fermi_level_rises_through_that_gap": {"bare": {"HSE06": ["+1", "0", "−1"], "HISS": ["+1", "0", "−1"], "TASK": ["0", "−1"], "r²SCAN": ["0", "−1"]}, "passivated": {"HSE06": ["0"], "HISS": ["0"], "TASK": ["0"], "r²SCAN": ["0"]}}, "charge_transition_levels_eV": {"bare": {"+1/0": {"HSE06": 0.21, "HISS": 0.25, "TASK": -0.11, "r²SCAN": -0.08}, "0/−1": {"HSE06": 0.9, "HISS": 1.23, "TASK": 0.76, "r²SCAN": 0.67}}, "passivated": {"+2/+1": {"HSE06": -0.35, "HISS": -0.31, "TASK": -0.6}, "+1/0": {"HSE06": -0.23, "HISS": -0.1, "TASK": -0.69, "r²SCAN": -0.47}}}, "agreement_of_the_functionals": {"spread_of_the_binding_energy_at_mid-gap": "0.06 eV, or 2% of HSE06's binding energy", "all_give_the_reaction_with_the_elements_one_sign": true}, "bare_at_mid-gap_in_HSE06": [{"charge": "0", "net_spin_moment_mu_B": 1, "atoms": [{"atom": "N237", "bonds_angstrom": {"Si58": 1.828, "Si75": 1.834, "Si74": 1.849}, "bond_angles_degrees": [117.9, 118.8, 118.9], "iao_charge": -0.96}, {"atom": "Si59", "bonds_angstrom": {"Si47": 2.331, "Si69": 2.331, "Si50": 2.342}, "bond_angles_degrees": [111.7, 112.7, 115.0], "iao_charge": -0.03, "iao_charge_in_the_clean_stack": 0.0}], "new_bonds_angstrom": {"Si58–N237": 1.83, "Si74–N237": 1.85, "Si75–N237": 1.83}, "largest_move_of_a_host_atom_angstrom": {"within 5 Å": 0.43, "beyond": 0.15}, "hirshfeld_spins": {"Si59": 0.49}, "hyperfine_couplings_MHz": [{"atom": "Si59", "isotope": "Si-29", "isotropic": -239.6, "principal_values": [-370.0, -174.6, -174.3]}, {"atom": "Si37", "isotope": "Si-29", "isotropic": -34.4, "principal_values": [-42.6, -30.9, -29.7]}, {"atom": "N237", "isotope": "N-14", "isotropic": 24.8, "principal_values": [22.2, 22.5, 29.7]}, {"atom": "Si69", "isotope": "Si-29", "isotropic": 8.8, "principal_values": [6.3, 9.2, 10.9]}], "localised_orbitals": [{"eV": 1.17, "spin": "down", "filling": 0.0, "share_on_the_near_atoms": 0.54, "largest_shares": {"Si59": 0.29, "N237": 0.06}}], "included_correction_for_periodic_images_eV": 0.0}], "passivated_in_HSE06": [{"charge": "+2", "net_spin_moment_mu_B": 0, "atoms": [{"atom": "N237", "bonds_angstrom": {"H238": 1.027, "Si58": 1.96, "Si75": 2.009, "Si74": 2.026}, "bond_angles_degrees": [99.9, 100.6, 102.7, 116.0, 116.2, 117.0], "iao_charge": -0.76}, {"atom": "H238", "bonds_angstrom": {"N237": 1.027}, "iao_charge": 0.28}], "new_bonds_angstrom": {"Si58–N237": 1.96, "Si74–N237": 2.03, "Si75–N237": 2.01, "N237–H238": 1.03}, "largest_move_of_a_host_atom_angstrom": {"within 5 Å": 0.66, "beyond": 0.13}, "localised_orbitals": [{"eV": -0.17, "spin": "both", "filling": 0.0, "share_on_the_near_atoms": 0.6, "largest_shares": {"Si59": 0.27, "H238": 0.1, "Si37": 0.05}}], "included_correction_for_periodic_images_eV": 0.24}, {"charge": "+1", "net_spin_moment_mu_B": 1, "atoms": [{"atom": "N237", "bonds_angstrom": {"H238": 1.046, "Si58": 1.953, "Si75": 1.988, "Si74": 2.006}, "bond_angles_degrees": [99.2, 100.1, 101.8, 116.2, 117.1, 117.2], "iao_charge": -0.78}, {"atom": "H238", "bonds_angstrom": {"N237": 1.046}, "iao_charge": 0.26}, {"atom": "Si59", "bonds_angstrom": {"Si47": 2.325, "Si69": 2.326, "Si50": 2.336}, "bond_angles_degrees": [114.4, 115.5, 117.7], "iao_charge": -0.07, "iao_charge_in_the_clean_stack": 0.0}], "new_bonds_angstrom": {"Si58–N237": 1.95, "Si74–N237": 2.01, "Si75–N237": 1.99, "N237–H238": 1.05}, "largest_move_of_a_host_atom_angstrom": {"within 5 Å": 0.41, "beyond": 0.13}, "hirshfeld_spins": {"Si59": 0.43}, "hyperfine_couplings_MHz": [{"atom": "Si59", "isotope": "Si-29", "isotropic": -96.2, "principal_values": [-220.7, -34.1, -33.8]}, {"atom": "N237", "isotope": "N-14", "isotropic": 35.1, "principal_values": [32.2, 32.5, 40.8]}, {"atom": "H238", "isotope": "H-1", "isotropic": -19.7, "principal_values": [-38.9, -38.6, 18.5]}, {"atom": "Si47", "isotope": "Si-29", "isotropic": 9.5, "principal_values": [4.8, 11.0, 12.8]}], "localised_orbitals": [{"eV": 0.51, "spin": "down", "filling": 0.0, "share_on_the_near_atoms": 0.68, "largest_shares": {"Si59": 0.23, "H238": 0.13, "N237": 0.04}}], "included_correction_for_periodic_images_eV": 0.08}, {"charge": "0", "net_spin_moment_mu_B": 0, "atoms": [{"atom": "N237", "bonds_angstrom": {"Si75": 1.824, "Si58": 1.828, "Si59": 1.843}, "bond_angles_degrees": [118.2, 118.7, 121.9], "iao_charge": -0.96}, {"atom": "H238", "bonds_angstrom": {"Si74": 1.474}, "iao_charge": -0.07}], "new_bonds_angstrom": {"Si58–N237": 1.83, "Si59–N237": 1.84, "Si74–H238": 1.47, "Si75–N237": 1.82}, "largest_move_of_a_host_atom_angstrom": {"within 5 Å": 0.44, "beyond": 0.18}, "included_correction_for_periodic_images_eV": 0.0, "near_atoms_angstrom": {"N237": [0.79, 0.02, -0.64], "H238": [-0.79, -0.02, 0.64], "Si75": [1.91, 0.04, 0.8], "Si59": [0.4, -1.6, -1.43], "Si58": [0.38, 1.61, -1.45], "Si74": [-2.02, -0.01, 1.45], "Si86": [1.9, -1.82, 2.28], "Si47": [-1.63, -1.83, -2.72], "Si46": [-1.65, 1.8, -2.75], "Si68": [0.19, 3.69, -0.14], "Si84": [1.99, 1.86, 2.53], "Si65": [-3.76, 0.03, -0.11], "Si69": [0.22, -3.76, -0.16], "Si83": [-1.87, -2.01, 2.63], "Si82": [-1.81, 1.93, 2.74], "Si71": [4.03, 0.01, -0.18], "Si48": [2.22, 1.91, -2.89], "Si50": [2.24, -1.92, -2.89], "Si95": [0.13, -1.88, 3.86]}}], "hydrogen's_vibrations_in_r²SCAN": {"charge": "0", "stretches_with_only_that_bond's_atoms_moving_per_cm": [{"bond": "Si74–H238", "length_angstrom": 1.473, "with_H": {"harmonic": 2259, "anharmonic_fundamental": 2166}, "with_D": {"harmonic": 1625, "anharmonic_fundamental": 1578}}], "harmonic_modes_of_its_H_with_all_other_atoms_held_per_cm": [569, 575, 2227], "their_zero_point_energy_eV": {"H": 0.209, "D": 0.148}}, "higher_forms_with_the_passivant": {"charge +1": {"r²SCAN": [{"eV_higher": 0.06, "net_spin_moment_mu_B": 1, "new_bonds_angstrom": {"Si58–N237": 1.98, "Si59–N237": 2.03, "Si75–N237": 1.97, "N237–H238": 1.05}}, {"eV_higher": 0.31, "net_spin_moment_mu_B": 1, "new_bonds_angstrom": {"Si59–N237": 1.99, "Si74–N237": 2.0, "Si75–N237": 2.01, "N237–H238": 1.05}}, {"eV_higher": 0.51, "net_spin_moment_mu_B": 1, "new_bonds_angstrom": {"Si58–N237": 1.99, "Si74–N237": 2.03, "Si75–N237": 1.99, "N237–H238": 1.03}}, {"eV_higher": 1.09, "net_spin_moment_mu_B": 1, "new_bonds_angstrom": {"Si59–N237": 1.88, "Si65–H238": 1.65, "Si74–N237": 1.78, "Si74–H238": 1.64, "Si75–N237": 1.86}, "broken_bonds_angstrom": {"Si65–Si74": 3.27}}]}, "charge 0": {"r²SCAN": [{"eV_higher": 0.19, "net_spin_moment_mu_B": 0, "new_bonds_angstrom": {"Si58–N237": 1.85, "Si59–N237": 1.83, "Si74–N237": 1.83, "Si75–H238": 1.48}}, {"eV_higher": 0.39, "net_spin_moment_mu_B": 0, "new_bonds_angstrom": {"Si58–H238": 1.47, "Si59–N237": 1.84, "Si74–N237": 1.84, "Si75–N237": 1.85}}, {"eV_higher": 0.51, "net_spin_moment_mu_B": 0, "new_bonds_angstrom": {"Si58–N237": 1.94, "Si74–N237": 1.98, "Si75–N237": 1.95, "N237–H238": 1.11}}, {"eV_higher": 0.55, "net_spin_moment_mu_B": 0, "new_bonds_angstrom": {"Si58–N237": 1.95, "Si59–N237": 1.99, "Si75–N237": 1.95, "N237–H238": 1.1}}, {"eV_higher": 0.76, "net_spin_moment_mu_B": 0, "new_bonds_angstrom": {"Si58–N237": 1.79, "Si75–N237": 1.79, "N237–H238": 1.04}}, {"eV_higher": 0.86, "net_spin_moment_mu_B": 0, "new_bonds_angstrom": {"Si59–N237": 1.97, "Si74–N237": 1.96, "Si75–N237": 1.99, "N237–H238": 1.09}}, {"eV_higher": 1.04, "net_spin_moment_mu_B": 0, "new_bonds_angstrom": {"Si58–N237": 1.97, "Si74–N237": 2.0, "Si75–N237": 1.96, "N237–H238": 1.03}}]}}, "run_times": ["r²SCAN relaxation in our DFT code, 33 runs (236 to 237 atoms): 60 to 641 s each on 16 vCPUs (AMD EPYC, AMD EPYC 9755, AMD EPYC 9R45, Intel Xeon, Intel Xeon 6975P-C).", "search of the defect's forms with the learned potential PET-MAD, 6 runs (236 to 237 atoms): 177 to 714 s each on 16 vCPUs (AMD EPYC, Intel Xeon).", "r²SCAN single point with a search for lower states in our DFT code, 4 runs (236 to 237 atoms): 93 to 255 s each on 16 vCPUs (AMD EPYC, Intel Xeon).", "r²SCAN rough single points on the proposed forms in our DFT code, 19 runs (236 to 237 atoms): 29 to 181 s each on 16 vCPUs (AMD EPYC, AMD EPYC 9755, Intel Xeon, Intel Xeon 6975P-C).", "r²SCAN relaxation in our DFT code, 74 runs (236 to 237 atoms): 10 to 40 s each on one H100.", "relaxations with a learned potential, and not DFT, 19 runs (236 to 237 atoms): 2 to 11 s each on one shared H100.", "r²SCAN single point with a search for lower states in our DFT code, 9 runs (236 to 237 atoms): 11 to 23 s each on one H100.", "HSE06 relaxation in our DFT code, 4 runs (236 to 237 atoms): 244 to 1,183 s each on 16 vCPUs (AMD EPYC, Intel Xeon).", "HSE06 single point with a search for lower states in our DFT code (236 atoms): 29 s on one H200.", "HSE06 relaxation in our DFT code, 11 runs (236 to 237 atoms): 14 to 26 s each on one H100.", "HSE06 single point with a search for lower states in our DFT code, 6 runs (236 to 237 atoms): 30 to 44 s each on one H100.", "HISS single point with a search for lower states in our DFT code, 6 runs (236 to 237 atoms): 45 to 83 s each on one H100.", "HISS single point with a search for lower states in our DFT code (236 atoms): 48 s on one H200.", "TASK single point with a search for lower states in our DFT code, 6 runs (236 to 237 atoms): 11 to 18 s each on one H100.", "TASK single point with a search for lower states in our DFT code (236 atoms): 90 s on 16 vCPUs (AMD EPYC).", "r²SCAN displacements of hydrogen in our DFT code (237 atoms): 391 s on 16 vCPUs (Intel Xeon 6975P-C).", "HSE06 single point with a search for lower states in our DFT code, 3 runs (237 atoms): 713 to 1,080 s each on 32 vCPUs (Intel Xeon)."]}